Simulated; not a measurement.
{"material": "amorphous SiO₂/largely crystalline HfO₂ with an oxide layer of 75% Lu and 25% Sr", "family": "dipole layers between amorphous silica and largely crystalline hafnia", "design": {"dopant": "Lu", "codopant": "Sr", "share": 25}, "added_cations_1e14_per_cm2": {"Lu": 5.44, "Sr": 1.81}, "method": "Learned potentials made this structure. NEP89 quenched the two films, and PET-MAD relaxed them, and then, with every mass set to 25 u, melted the middle of the stack at 5000 K, held it at 3200 K for 4.5 ps, cooled it to 1400 K in 9 ps and then to 100 K, and relaxed it. r²SCAN at 500 eV (PAW, Γ point, dipole correction) then relaxed it for up to 12 steps, towards 0.12 eV/Å. Atoms tagged 0 stayed where the potentials put them, and those tagged 2 moved as one body. The undoped stacks' and crystalline oxides' values were calculated beforehand in the DFT code, with the same PAW files. A threshold shift is the vacuum step of a blank, which is the same stack with a layer of HfO₂, less this stack's.", "check_against_measurements": "This method missed its check: for six elements, differences between mean shifts were 0.32 V off, where 0.25 was allowed and predicting no change gives 0.44. That supports a large change's direction, and not its size. The other quantities are unchecked. No measured shift was compared for Lu. Measured with Sr alone, in other stacks: the most negative of five caps of unknown dose (Kirsch et al., Applied Physics Letters, 2008), whose shifts were 0.25 to 0.6 V in size (Sivasubramani et al., VLSI Symposium 2007).", "limits": "There is no silicon channel, gate metal or fixed charge, and the layer was put at the interface by hand. The potentials have no explicit long-range electrostatics. PET-MAD's energies favour large dipoles more than r²SCAN's do, so it probably exaggerates differences between layers. The slab's free faces can set its gap. The melt's height is fixed by an assumed volume for each oxide, which the added thickness mostly repeats.", "note": "This is one small glass. Its step scatters from glass to glass by 0.6 to 1.2 V, depending on the layer, so only the mean of many is a prediction. A state's shares are as the DFT code divides it among the atoms, and another division would give other shares.", "zero_of_the_shifts": "The blank only adds HfO₂ to HfO₂, which should shift nothing, yet its vacuum step lies 0.26 ± 0.05 V from that of the stack with no layer, for an unknown cause. So the zero of these shifts is unsure by about that much, and those from the blank were mostly more negative than the measured ones.", "threshold_shift_of_all_cells_V": {"mean": -0.418, "standard_error": 0.079, "cells": 126, "mean_from_the_stack_with_no_layer": -0.154}, "r2SCAN": {"vacuum_step_hafnia_less_silica_eV": -1.516, "slab_gap_eV": 4.047, "highest_filled_state_shares": {"O": 0.93, "Si": 0.0, "Hf": 0.04, "Lu": 0.03, "Sr": 0.0}, "lowest_empty_state_shares": {"O": 0.54, "Si": 0.01, "Hf": 0.39, "Lu": 0.05, "Sr": 0.02}, "threshold_shift_V": 0.022, "largest_force_left_eV_per_angstrom": 0.119, "dopants": {"Lu": {"effective_coordination_number": 4.83, "oxygen_bond_angstrom": 2.204, "share_of_its_oxygens_on_Si": 0.33, "share_of_its_oxygens_on_Hf": 0.57}, "Sr": {"effective_coordination_number": 6.44, "oxygen_bond_angstrom": 2.538, "share_of_its_oxygens_on_Si": 0.43, "share_of_its_oxygens_on_Hf": 0.5}}, "Si_O_Si_bridges": 46, "oxygens_on_one_Si": 5, "O_O_bonds": 0}, "HSE06_on_that_structure": {"vacuum_step_hafnia_less_silica_eV": -1.637, "slab_gap_eV": 5.069}, "structure_from_the_learned_potentials": {"cell_angstrom": [10.5, 10.5, 29.0], "elements": "O Si Si O O Si Si O O Si O O Si O O O O O Si O O O O O O O O O Si O O Si O O O Si Si O O O Si O O O Si O O Si O O Si Si Si O Si O O O O Si O O Si Si Si O Si Si O O O O Hf Hf O Hf Hf O O O Hf Hf O O O O O O O O O O Hf O O O Hf Hf Hf O O O O O O Hf O Hf O O O O O O O O O Hf Hf Hf O O O Hf O O O Hf O O Hf Hf Hf O O Hf O O Hf O O Hf O Hf O O Lu O O O O O Lu Lu Sr Sr Lu O Lu Lu O O O", "tags": "1000101111101001001100001010101011101111000010000101110001101010001001101211121122121222121222211212211122211212112222212111111212112122221111221111111111111111111", "positions_angstrom": [[10.28, 0.3, 9.695], [2.773, 7.508, 6.087], [5.548, 6.995, 6.891], [3.584, 1.217, 7.832], [1.617, 2.122, 9.38], [3.217, 6.475, 8.597], [9.565, 5.52, 10.586], [3.375, 4.756, 12.406], [3.396, 0.496, 10.394], [2.862, 0.478, 11.951], [8.369, 2.498, 9.088], [2.497, 7.604, 7.686], [0.528, 1.535, 10.42], [8.548, 8.969, 5.929], [0.393, 4.509, 6.666], [8.847, 6.979, 10.662], [6.854, 7.806, 7.403], [10.115, 5.268, 9.028], [3.186, 1.692, 9.318], [2.728, 9.417, 12.39], [9.142, 8.653, 8.499], [6.147, 5.694, 6.129], [2.276, 0.732, 5.7], [8.913, 0.657, 7.466], [10.004, 2.661, 10.953], [10.33, 0.14, 5.322], [8.002, 1.628, 11.757], [8.212, 4.478, 7.373], [9.612, 8.286, 11.242], [4.796, 1.503, 5.55], [8.387, 4.481, 10.986], [2.027, 4.667, 6.619], [2.993, 6.518, 10.199], [8.638, 9.527, 11.531], [4.015, 2.984, 9.772], [0.05, 9.358, 8.92], [5.377, 3.827, 9.648], [1.284, 1.043, 11.818], [6.159, 10.436, 12.177], [1.882, 7.01, 13.336], [6.69, 4.342, 6.83], [7.545, 0.778, 5.206], [4.416, 7.71, 5.935], [2.776, 3.269, 6.21], [7.45, 0.083, 11.29], [5.593, 3.934, 7.972], [2.401, 5.958, 5.651], [9.656, 5.201, 7.481], [9.346, 6.672, 6.87], [10.133, 7.986, 12.727], [8.824, 0.057, 5.934], [3.942, 5.85, 11.386], [0.314, 6.572, 13.16], [0.424, 8.481, 10.239], [1.202, 10.078, 6.027], [2.55, 5.073, 8.107], [4.798, 6.534, 8.251], [0.117, 5.532, 11.882], [5.171, 5.205, 10.501], [6.364, 1.635, 5.963], [6.44, 2.988, 10.587], [6.475, 1.238, 7.545], [8.231, 2.895, 10.648], [3.366, 1.736, 6.316], [7.773, 1.135, 8.528], [0.888, 9.844, 7.617], [3.164, 8.051, 13.134], [8.456, 7.984, 7.195], [6.737, 3.186, 5.718], [4.298, 7.176, 12.336], [7.268, 0.146, 9.684], [1.851, 8.677, 5.434], [4.739, 3.357, 19.686], [4.599, 2.101, 23.368], [6.664, 1.517, 16.892], [8.105, 3.402, 19.666], [1.066, 8.119, 19.551], [2.848, 0.952, 23.793], [1.353, 7.036, 17.825], [9.576, 2.129, 19.232], [2.846, 10.018, 22.265], [6.351, 10.016, 22.264], [6.514, 5.728, 16.07], [4.598, 3.354, 21.787], [8.015, 7.139, 17.868], [6.351, 8.644, 23.734], [9.849, 8.643, 23.745], [8.109, 8.606, 21.782], [4.256, 1.691, 18.677], [2.846, 6.205, 23.794], [6.308, 9.734, 20.134], [4.599, 0.629, 21.978], [9.846, 4.763, 22.27], [8.098, 5.881, 21.974], [6.349, 0.952, 23.792], [2.855, 9.734, 20.144], [8.206, 8.359, 19.565], [4.598, 7.351, 23.365], [2.866, 5.722, 17.948], [1.09, 8.605, 21.782], [8.101, 3.356, 21.785], [9.845, 7.279, 19.833], [4.687, 4.527, 18.117], [4.596, 9.691, 18.084], [1.097, 0.632, 21.976], [2.845, 4.764, 22.272], [4.597, 5.878, 21.979], [0.932, 3.381, 19.637], [6.513, 2.085, 19.793], [6.35, 3.393, 23.74], [8.752, 3.833, 15.203], [8.1, 0.632, 21.973], [9.929, 9.793, 20.011], [9.466, 9.009, 15.854], [1.097, 3.354, 21.789], [2.844, 8.644, 23.733], [6.348, 6.203, 23.792], [8.1, 2.099, 23.367], [6.348, 4.765, 22.269], [6.453, 5.8, 18.178], [4.599, 8.604, 21.782], [6.381, 4.625, 20.117], [6.406, 7.22, 19.783], [6.15, 0.563, 18.562], [9.845, 1.397, 16.477], [1.22, 9.653, 17.917], [1.275, 4.287, 17.886], [8.1, 7.351, 23.365], [3.234, 5.688, 15.949], [9.844, 3.391, 23.743], [10.049, 0.444, 18.228], [2.858, 0.242, 18.52], [1.095, 7.352, 23.366], [2.828, 4.214, 20.049], [9.845, 6.2, 23.794], [9.848, 10.013, 22.267], [9.848, 0.948, 23.794], [1.096, 5.88, 21.978], [4.674, 8.23, 19.64], [1.333, 3.251, 14.744], [10.208, 6.276, 14.624], [6.956, 3.244, 15.76], [2.848, 3.394, 23.744], [1.097, 2.098, 23.371], [3.56, 8.406, 14.654], [7.617, 4.067, 17.835], [0.021, 3.47, 16.273], [7.392, 1.632, 14.42], [4.72, 7.069, 17.82], [5.313, 3.371, 14.566], [3.724, 1.432, 12.903], [2.953, 7.112, 19.752], [5.811, 1.92, 12.884], [8.373, 7.194, 15.772], [1.202, 8.143, 15.738], [9.878, 2.299, 13.449], [3.242, 4.1, 14.374], [9.813, 4.49, 20.159], [5.032, 7.306, 15.728], [7.873, 10.416, 15.766], [8.061, 10.098, 18.145], [6.75, 8.574, 15.49], [1.422, 1.603, 18.783]]}, "structure_after_r2SCAN": {"cell_angstrom": [10.5, 10.5, 29.0], "elements": "O Si Si O O Si Si O O Si O O Si O O O O O Si O O O O O O O O O Si O O Si O O O Si Si O O O Si O O O Si O O Si O O Si Si Si O Si O O O O Si O O Si Si Si O Si Si O O O O Hf Hf O Hf Hf O O O Hf Hf O O O O O O O O O O Hf O O O Hf Hf Hf O O O O O O Hf O Hf O O O O O O O O O Hf Hf Hf O O O Hf O O O Hf O O Hf Hf Hf O O Hf O O Hf O O Hf O Hf O O Lu O O O O O Lu Lu Sr Sr Lu O Lu Lu O O O", "tags": "1000101111101001001100001010101011101111000010000101110001101010001001101211121122121222121222211212211122211212112222212111111212112122221111221111111111111111111", "positions_angstrom": [[10.304, 0.286, 9.703], [2.773, 7.508, 6.087], [5.548, 6.995, 6.891], [3.584, 1.217, 7.832], [1.683, 2.103, 9.403], [3.217, 6.475, 8.597], [9.61, 5.492, 10.568], [3.514, 4.71, 12.37], [3.522, 0.489, 10.382], [3.0, 0.469, 11.934], [8.411, 2.48, 9.083], [2.497, 7.604, 7.686], [0.603, 1.485, 10.416], [8.548, 8.969, 5.929], [0.393, 4.509, 6.666], [8.856, 6.931, 10.683], [6.854, 7.806, 7.403], [10.115, 5.268, 9.028], [3.251, 1.691, 9.324], [3.034, 9.449, 12.48], [9.142, 8.653, 8.499], [6.147, 5.694, 6.129], [2.276, 0.732, 5.7], [8.913, 0.657, 7.466], [10.071, 2.583, 10.978], [10.33, 0.14, 5.322], [8.046, 1.52, 11.664], [8.212, 4.478, 7.373], [9.667, 8.218, 11.231], [4.796, 1.503, 5.55], [8.477, 4.426, 11.021], [2.027, 4.667, 6.619], [3.036, 6.478, 10.204], [8.718, 9.472, 11.543], [4.072, 2.979, 9.788], [0.05, 9.358, 8.92], [5.441, 3.803, 9.644], [1.394, 0.924, 11.777], [6.192, 10.29, 12.074], [2.084, 7.06, 13.114], [6.69, 4.342, 6.83], [7.545, 0.778, 5.206], [4.416, 7.71, 5.935], [2.776, 3.269, 6.21], [7.5, -0.03, 11.22], [5.593, 3.934, 7.972], [2.401, 5.958, 5.651], [9.656, 5.201, 7.481], [9.346, 6.672, 6.87], [10.222, 7.897, 12.704], [8.824, 0.057, 5.934], [4.049, 5.812, 11.338], [0.555, 6.514, 12.972], [0.454, 8.446, 10.21], [1.202, 10.078, 6.027], [2.55, 5.073, 8.107], [4.798, 6.534, 8.251], [0.315, 5.537, 11.683], [5.28, 5.199, 10.449], [6.364, 1.635, 5.963], [6.51, 2.961, 10.583], [6.475, 1.238, 7.545], [8.329, 2.846, 10.653], [3.366, 1.736, 6.316], [7.773, 1.135, 8.528], [0.888, 9.844, 7.617], [3.448, 8.001, 13.07], [8.456, 7.984, 7.195], [6.737, 3.186, 5.718], [4.525, 7.14, 12.204], [7.318, 0.063, 9.625], [1.851, 8.677, 5.434], [5.212, 2.683, 19.377], [5.08, 1.374, 23.054], [7.004, 0.985, 16.662], [8.596, 2.66, 19.327], [1.473, 7.423, 19.295], [3.328, 0.226, 23.478], [1.684, 6.232, 17.667], [10.019, 1.535, 18.494], [3.326, 9.292, 21.951], [6.832, 9.29, 21.949], [6.955, 5.215, 15.834], [5.079, 2.627, 21.473], [8.465, 6.491, 17.66], [6.831, 7.918, 23.419], [10.329, 7.917, 23.431], [8.59, 7.879, 21.468], [4.663, 0.998, 18.478], [3.327, 5.479, 23.48], [6.748, 9.051, 19.846], [5.079, -0.097, 21.664], [10.327, 4.037, 21.955], [8.579, 5.155, 21.66], [6.83, 0.226, 23.478], [3.337, 9.051, 19.836], [8.643, 7.716, 19.296], [5.079, 6.625, 23.051], [3.292, 5.04, 17.743], [1.571, 7.879, 21.468], [8.581, 2.629, 21.471], [10.254, 6.604, 19.646], [5.162, 3.843, 17.784], [5.06, 9.011, 17.759], [1.578, -0.094, 21.662], [3.326, 4.038, 21.958], [5.078, 5.152, 21.665], [1.418, 2.588, 19.308], [6.978, 1.407, 19.523], [6.83, 2.667, 23.426], [9.082, 3.382, 15.06], [8.581, -0.094, 21.659], [10.385, 9.113, 19.586], [9.932, 8.568, 16.105], [1.578, 2.628, 21.475], [3.325, 7.918, 23.419], [6.829, 5.477, 23.478], [8.581, 1.373, 23.053], [6.829, 4.039, 21.955], [6.884, 5.186, 17.961], [5.08, 7.878, 21.468], [6.863, 3.94, 19.811], [6.84, 6.55, 19.553], [6.56, -0.093, 18.293], [10.111, 0.708, 15.95], [1.731, 8.869, 17.612], [1.785, 3.562, 17.634], [8.58, 6.625, 23.051], [3.576, 5.237, 15.727], [10.325, 2.665, 23.429], [10.452, -0.444, 17.637], [3.305, -0.472, 18.185], [1.576, 6.626, 23.052], [3.307, 3.517, 19.749], [10.326, 5.473, 23.48], [10.329, 9.287, 21.953], [10.329, 0.222, 23.48], [1.576, 5.154, 21.664], [5.114, 7.573, 19.346], [1.521, 2.796, 14.675], [10.545, 6.022, 14.407], [7.265, 2.826, 15.607], [3.329, 2.668, 23.43], [1.578, 1.372, 23.057], [3.912, 8.092, 14.607], [8.059, 3.469, 17.566], [0.223, 2.782, 16.262], [7.622, 1.269, 14.225], [5.174, 6.415, 17.576], [5.569, 3.056, 14.464], [3.803, 1.52, 12.855], [3.411, 6.423, 19.462], [5.988, 1.788, 12.778], [8.779, 6.714, 15.598], [1.695, 7.411, 15.656], [10.051, 1.848, 13.41], [3.413, 3.608, 14.156], [10.308, 3.698, 19.857], [5.413, 6.769, 15.483], [8.175, 10.003, 15.497], [8.394, 9.521, 17.876], [7.19, 8.057, 15.205], [1.826, 0.831, 18.389]]}, "run_times": ["melt and quench of 2 cells with the learned potential PET-MAD, 64 runs (163 atoms): 2,035 to 5,457 s each on 4 vCPUs (AMD EPYC, Intel Xeon).", "r²SCAN relaxation, 127 runs (163 atoms): 138 to 1,285 s each on 16 vCPUs (AMD EPYC, Intel Xeon).", "HSE06 single point, 4 runs (163 atoms): 678 to 1,212 s each on 16 vCPUs (Intel Xeon)."]}